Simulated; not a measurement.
{"formula": "YMn2Ga2C", "space_group": "P4/mmm", "property": "relaxed structure and formation energy", "method": {"name": "r²SCAN", "program": "dft", "known_error": "On magnetic metals in our tests, it missed measured formation enthalpies by 0.08 eV per atom and volumes by 2% on average. Its competing phases and elements may have used one too. Put on one zero, their energies agreed within 0.13 meV per atom in nine of ten, but about one magnetic run in fifty ended in another state."}, "notes": ["A learned potential took the relaxation's first steps, and DFT finished it. No distortion of lower symmetry was looked for, except any that an order of spins or orbitals brings, so the crystal may be unstable against one.", "The hull is built from a list of measured and predicted phases of these elements, in the same method. Most of those were relaxed by a learned potential and then loosely by DFT, which in a few left the potential's cell as it was.", "In our tests the cohesive energies of 22 transition metals missed by 0.4 eV per atom on average, and a compound carries its elements' errors in proportion.", "The states at the Fermi level are averaged over about 0.1 eV.", "Our list of phases has no other structure of this formula, so none was compared.", "r²SCAN can give a metal moments that are too large, or that the real one lacks, and can choose the wrong order."], "values": {"formation_energy_eV_per_atom": -0.417, "energy_above_hull_meV_per_atom": 8, "cohesive_energy_eV_per_atom": 4.4, "band_gap_eV": 0.0, "states_at_fermi_level_per_eV_per_atom": 0.33, "unenhanced_sommerfeld_coefficient_mJ_per_K2_per_mol_of_atoms": 0.77, "density_g_per_cm3": 6.44, "volume_Å3_per_atom": 15.06, "magnetic_order": "antiferromagnetic", "kind_of_order_is_decided_in_this_method": true, "net_moment_μB_per_formula_unit": 0.0, "dimensions_of_bonding": 3, "is_polar": false, "nearest_neighbours_Å": {"Mn–C": 2.02, "Ga–Ga": 2.41, "Y–C": 2.78}, "neighbours": {"Y": "2 C at 2.78 Å (180° apart) and 8 Ga at 3.10 Å", "Mn": "2 C at 2.02 Å (180° apart), 4 Ga at 2.56 Å and 4 Mn at 2.85 Å", "Ga": "1 Ga at 2.41 Å, 4 Mn at 2.56 Å and 4 Y at 3.10 Å", "C": "4 Mn at 2.02 Å and 2 Y at 2.78 Å [CMn₄Y₂ octahedron]"}, "shortest_distances_of_other_pairs_Å": {"Y–Mn": 3.43}, "lowest_mixture_of_other_formulas": [{"formula": "Mn2C", "space_group": "Pnnm", "share_of_atoms": 0.5, "formation_energy_eV_per_atom": -0.077, "structure_is_by_analogy": true}, {"formula": "YGa2", "space_group": "P6/mmm", "share_of_atoms": 0.5, "formation_energy_eV_per_atom": -0.773, "structure_is_from": "the Materials Project"}], "energy_above_that_mixture_meV_per_atom": 8}, "structure": {"cell": {"a": 4.035, "c": 5.551}, "sites": [["Y", "1a", 0, 0, 0], ["Mn", "2e", 0, 0.5, 0.5], ["Ga", "2h", 0.5, 0.5, 0.2172], ["C", "1b", 0, 0, 0.5]], "relaxed_in": "r²SCAN", "before_relaxation": {"source": "a calculated one from the Alexandria database", "space_group": "P4/mmm", "cell": {"a": 3.906, "c": 5.584}, "sites": [["Y", "1a", 0, 0, 0], ["Mn", "2e", 0, 0.5, 0.5], ["Ga", "2h", 0.5, 0.5, 0.2241], ["C", "1b", 0, 0, 0.5]]}}, "notes_on_the_results": {"notes": ["The formation energy is relative to hcp Y (ferromagnetic in r²SCAN, unlike the real metal; the moments lower that metal by about 40 meV per Y atom), antiferromagnetic δ-Mn (lower in r²SCAN than its usual form), α-Ga and graphite.", "The relaxed crystal is itself among the listed phases, one from Alexandria."]}, "run_times": {"relaxation_and_ground_state": ["The learned potential PET-OMat, first guess at the structure, which DFT may not use (6 atoms): 15 s on 4 vCPUs (AMD EPYC).", "r²SCAN single point, 9 runs: from 7 s (6 atoms, 490 k-points, light settings) to 21 s (6 atoms, 972 k-points, spin-polarised) on 4 vCPUs (AMD EPYC), summing to 2.1 min.", "r²SCAN single point, 5 runs (spin-polarised): from 6 s (12 atoms, 250 k-points, light settings) to 15 s (24 atoms, 128 k-points, light settings) on 16 vCPUs (AMD EPYC), summing to 55 s.", "r²SCAN relaxation, 4 runs (spin-polarised): from 10 s (6 atoms, 490 k-points, 6 steps) to 21 s (12 atoms, 486 k-points, 5 steps) on 16 vCPUs (AMD EPYC), summing to 63 s.", "r²SCAN single point with band energies (12 atoms, 486 k-points, bands at 126 k-points, spin-polarised): 20 s on 16 vCPUs (AMD EPYC).", "Together these used 46 vCPU-minutes."]}}